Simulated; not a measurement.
{"formula": "HfTa5Nb6", "space_group": "Immm", "property": "orbital make-up of the electronic states", "method": {"name": "r²SCAN, with Löwdin's projections of the states", "program": "our DFT code", "known_error": "In our tests on 61 crystals, our DFT code and VASP agreed within 0.05 eV on a centre and 1 point on a share nine times in ten, but another choice of orbitals often changes a share by 10 to 60% of itself, and typically moves a centre by 0.1 eV, or by 0.3 for an early metal's d and 0.7 for a metal's p."}, "notes": ["Our DFT code projects the states on free atoms' orbitals, made orthogonal by Löwdin's method, and our own script averages over energy, so counts and shares are approximate.", "A shell's centre is the mean energy of the middle 80% of its filled states, over all its element's atoms, and its marks are the means around their 10% and 90% points. Its count includes its share of the bonds, so a formally empty shell has one too.", "Energies are from the Fermi level, and states are counted down to −17 eV. A shell may have gaps between its marks, so its centre is a mean and needn't be a level. Weight in a distant band can pull a mark far out, and the centre too.", "Densities of states are of both spins, and are converged to about 5%, except beside narrow peaks and in dips. Those at the Fermi level are averaged over about 0.1 eV, so beside a steep edge they take in its tail.", "The rest of the states lies in shells that aren't named, such as most elements' outer s, or in no orbital, as between the atoms. Most metals' empty p shells aren't projected on, so their neighbours' counts and shares take in part of that weight.", "These states are calculated without spin–orbit coupling, which would split Hf 5d and Ta 5d."], "structure": {"cell": {"a": 4.7, "b": 6.668, "c": 14.047}, "sites": [["Hf", "2a", 0, 0, 0], ["Ta", "2d", 0.5, 0, 0.5], ["Ta", "4i", 0, 0, 0.3328], ["Ta", "4j", 0.5, 0, 0.1647], ["Nb", "4h", 0, 0.2386, 0.5], ["Nb", "8l", 0, 0.2545, 0.1708]], "relaxed_in": "r²SCAN", "starting_structure": "a calculated one from the Alexandria database"}, "values": {"filled_shells": {"Hf 5d": {"electrons_per_atom": 3.0, "centre_eV": -1.62, "lower_mark_eV": -3.5, "upper_mark_eV": -0.2}, "Ta 5d": {"electrons_per_atom": 4.0, "centre_eV": -1.62, "lower_mark_eV": -3.4, "upper_mark_eV": -0.3}, "Nb 4d": {"electrons_per_atom": 4.3, "centre_eV": -1.67, "lower_mark_eV": -3.5, "upper_mark_eV": -0.3}}, "states_at_the_fermi_level_per_eV_per_atom": 1.39, "mean_states_per_eV_per_atom_in_ranges_from_the_fermi_level": {"−1.5 to 0 eV": 1.53, "−0.3 to 0 eV": 1.61, "0 to 0.3 eV": 1.19, "0 to 1.5 eV": 0.68}, "shares_at_the_fermi_level_percent": {"Nb 4d": 45, "Ta 5d": 33, "Hf 5d": 7, "the rest": 15}, "states_at_the_fermi_level_per_eV_per_atom_of_its_element": {"Hf 5d": 1.18, "Ta 5d": 1.1, "Nb 4d": 1.25}}, "ground_state": {"method": "r²SCAN", "program": "our DFT code", "energy_above_hull_meV_per_atom": 35, "magnetic_order": "none"}, "notes_on_the_results": {"notes": ["Within 1.5 eV of the Fermi level the density of states, per eV and atom and averaged over about 0.1 eV, is highest (1.84) at −1.35 eV. It stays above half of that from −1.73 to +0.42 eV, which reaches beyond those 1.5 eV. Within 1.5 eV of the Fermi level it is lowest (0.34) at +1.20 eV."]}, "run_times": {"this_property": ["Our DFT code, r²SCAN single point with density of states (12 atoms, 8×8×8 k-mesh, 15×15×15 k-mesh for the density of states): 69 s on 16 vCPUs (AMD EPYC)."]}}